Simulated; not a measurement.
{"formula": "ScRuSb2", "space_group": "P4/nmm", "property": "electric field gradients and quadrupole couplings", "method": {"name": "r²SCAN", "program": "dft", "known_error": "In our tests on 74 crystals, 83 quadrupole couplings of various elements lay typically 10% from the measured ones, and within 25% four times in five, though small ones can be far off."}, "notes": ["Spin–orbit coupling is left out, which can move the gradients at and beside Sb. In our tests it moved some heavy elements' by next to nothing, and Bi's in Bi₂Se₃ by over half."], "caution": "Some of these results are doubtful; see the notes after them.", "structure": {"origin_choice": 2, "cell": {"a": 4.324, "c": 9.025}, "sites": [["Sc", "2c", 0.25, 0.25, 0.2369], ["Ru", "2a", 0.75, 0.25, 0], ["Sb", "2b", 0.75, 0.25, 0.5], ["Sb", "2c", 0.25, 0.25, 0.8378]], "relaxed_in": "r²SCAN", "starting_structure": "a calculated one from the Alexandria database"}, "values": {"sites": null}, "ground_state": {"method": "r²SCAN", "program": "dft", "energy_above_hull_meV_per_atom": 122, "magnetic_order": "none"}, "notes_on_the_results": {"notes": ["The gradients are for atoms at rest. Vzz is the tensor's principal value of largest size, in 10²¹ V/m², and η its asymmetry. C_Q is the size of eQVzz/h, for ¹²¹Sb, which has spin 5/2 and Q = −543 mb (Stone, IAEA, INDC(NDS)-0833, 2021). A site's number counts its element's sites in the structure's order. None is given as a value, since a gradient at Sb didn't settle.", "At Sb1, Vzz = −25.3 along c and η = 0, so ¹²¹Sb has C_Q = 332 MHz and its highest NQR line at 99.6 MHz.", "The gradient at Sb2 didn't settle, since its Vzz of about −0.46 changes by 0.12 on a coarser mesh of k-points.", "By Löwdin's projections, Sb1's p orbital along the axis of Vzz holds 1.36 electrons, and the two across it 1.05 each on average. These counts move charge from anions to cations, so they compare only between sites with like neighbours, and to about 0.03 electron. In our tests such counts followed large changes of a gradient, but not always those of about 10%.", "Vzz at other sites: Sc −1.73, Ru +0.26.", "At another element's site that isn't called unsure, a coarser mesh of k-points may change the gradient by up to a quarter, or by 0.04 × 10²¹ V/m² where it is small."]}, "run_times": {"this_property": ["r²SCAN single point with electric field gradients (8 atoms, 2,352 k-points): 13 s on 16 vCPUs (Intel Xeon).", "r²SCAN single point with electric field gradients (8 atoms, 1,152 k-points): 57 s on 4 vCPUs (Intel Xeon).", "r²SCAN single point (8 atoms, 512 k-points): 30 s on 4 vCPUs (Intel Xeon).", "Together these used 9.3 vCPU-minutes."]}}